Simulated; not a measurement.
{"reaction": "SnCl3(OiPr) → SnHCl3 + Me2CO", "what": "β-Hydride elimination from OiPr in trichloro(isopropoxo)tin, in the gas", "ligands": {"OiPr": "isopropoxo"}, "about": "Each species is calculated as one uncharged molecule in vacuum, in its lowest form found, whatever its form in a real solid, liquid or vapour. Molecules are chosen to fill series, and some have never been made.", "series": ["β-Hydride elimination from OiPr in MCl3(OiPr), in the gas", "β-Hydride elimination from X in SnCl3X, in the gas", "β-Hydride elimination from OiPr in Sn(OiPr)Z3, in the gas"], "method": {"program": "The DFT code, in Gaussian basis sets, with all electrons and scalar relativity (X2C).", "structures": "Shapes, conformers and spins were searched with the learned potential OrbMol-v2. The lowest few of each spin were then relaxed in PBE0-D3(BJ), which also gave the harmonic vibrations. That used x2c-TZVPPall on C and H, and the energies' basis on other atoms.", "energies": "Single points on those structures, each with a search for lower electronic states, in x2c-TZVPPall (quadruple zeta from K on) with added diffuse functions, and with no counterpoise correction. Open shells are unrestricted, and so is a singlet where that lowers it. Each species has the spin that is lowest in ωB97M-V, which is the main method. ωB97M(2) is a double hybrid.", "CCSD(T)": "On restricted Hartree–Fock orbitals, in x2c-TZVPPall, plus MP2's change on going to x2c-QZVPPall with added diffuse functions. Hf to Hg instead have cc-pwCVTZ-PP and cc-pwCVQZ-PP, with core potentials. The valence is correlated, with any shells just under it, and the rest is frozen. It isn't extrapolated to a complete basis.", "thermal_terms": "An ideal gas at 1 bar, of rigid rotors with PBE0-D3(BJ)'s unscaled harmonic vibrations. The entropy of modes under about 100 cm⁻¹ is damped by Grimme's formula. Only one conformer counts, so entropies and free energies of floppy molecules are rough. All the methods share these terms, and the spin–orbit shift.", "charges_and_bond_orders": "Intrinsic charges and spin populations come from the DFT code's own form of intrinsic atomic orbitals, and bond orders are Wiberg–Mayer indices in similar orbitals.", "spin_orbit_coupling": "Its shift is that of self-consistent two-component PBE0, in a triple-zeta basis with spin–orbit core potentials on heavy atoms. A light degenerate radical has its first-order lowering instead, and a free F, Cl or Br atom has its hydride's shift plus that lowering (an atom's from the DFT code's built-in PBE atom)."}, "check_against_measurements": "This kind of step is unchecked, as the check had no such case. On 16 measured enthalpies of reductive elimination (of H2, CH4, SiH4 or a halogen, mostly from groups 13 and 14), ωB97M-V is off by a mean of 11 kJ/mol (3.7%), and passes the marks that were set beforehand.", "check_of_the_search": "Of 139 random reactions that were searched again, with 2.5 times the effort and other random starts, 0 of 263 species and 2 of 32 saddles came out over 4 kJ/mol lower. The largest fall in a barrier was 41 kJ/mol (13%). The reaction enthalpies moved by a mean of 0.1 kJ/mol (0.04%). That leaves out 1 whose repeat hadn't ended.", "products_less_reactants": {"enthalpy_at_298_K_kJ_per_mol": {"ωB97M-V": 68.6, "PBE0-D3(BJ)": 71.2, "r²SCAN-D4": 73.2, "ωB97M(2)": 74.7, "CCSD(T)": 76.0}, "agreement": "The 5 values agree on its sign. They span 7 kJ/mol, or 11% of ωB97M-V's.", "its_parts_kJ_per_mol": {"ωB97M-V electronic energy": 87.2, "spin–orbit shift": -0.2, "PBE0-D3(BJ) zero-point energy": -19.9, "heating to 298 K": 1.5}, "PBE0-D3(BJ)_entropy_at_298_K_J_per_mol_K": 173, "ωB97M-V_Gibbs_energy_at_1_bar_kJ_per_mol": {"298 K": 17, "500 K": -20, "700 K": -56}, "D3(BJ)_dispersion's_part_of_PBE0's_value_kJ_per_mol": 14.2}, "barrier": {"path": "One step, in the reactant's spin, in which a hydrogen moves from the ligand's β carbon to the centre, through a four-membered ring. No other mechanism was searched, and one may be faster.", "search": "It's the lowest found in 16 tries with the learned potential OrbMol-v2, refined in PBE0-D3(BJ). Only the potential's own saddle, which lies close by, was followed downhill to both sides.", "check_against_measurements": "This reaction counts as unchecked, as the check had too few cases like it. A check on 9 measured activation energies (of β-hydride elimination from alkyls of B, Al and Ga, and of the decay of SiH4, Si2H6 and GeH4) missed its marks, as only 5 gave a saddle in PBE0. With ωB97M-V added for such saddles, 9 of the same cases give one, and ωB97M-V is off by a mean of 10 kJ/mol (6.3%), and most on Si2H6, whose saddle lies under its products. Its changes between like molecules are 83% off, and too few are clear for a verdict.", "from_the_separate_reactants_to_the_saddle_without_tunnelling": {"enthalpy_at_298_K_kJ_per_mol": {"ωB97M-V": 183.6, "PBE0-D3(BJ)": 176.3, "r²SCAN-D4": 166.0, "ωB97M(2)": 190.2, "CCSD(T)": 193.0}, "agreement": "The 5 values agree on its sign. They span 27 kJ/mol, or 15% of ωB97M-V's.", "its_parts_kJ_per_mol": {"ωB97M-V electronic energy": 201.0, "spin–orbit shift": 0.1, "PBE0-D3(BJ) zero-point energy": -17.2, "heating to 298 K": -0.3}, "PBE0-D3(BJ)_entropy_at_298_K_J_per_mol_K": -9, "ωB97M-V_Gibbs_energy_at_1_bar_kJ_per_mol": {"298 K": 186, "500 K": 188, "700 K": 189}, "D3(BJ)_dispersion's_part_of_PBE0's_value_kJ_per_mol": -1.8}, "saddle_in_PBE0-D3(BJ)": {"imaginary_wavenumber_cm⁻¹": 669, "breaking": [{"bond": "C–H", "length_Å": 1.743, "order": 0.23}, {"bond": "Sn–O", "length_Å": 2.123, "order": 0.37}], "forming": [{"bond": "Sn–H", "length_Å": 1.837, "order": 0.49}], "moving_hydrogen's_intrinsic_charge_e": -0.19, "centre's_intrinsic_charge_e": 1.33, "atoms_Å": "Sn 0.000 0.000 0.000; Cl -0.667 -1.876 -1.194; Cl -2.000 1.198 -0.085; Cl 0.835 -1.072 1.896; C 1.423 2.833 -1.463; C 1.871 1.509 -0.950; C 3.176 1.430 -0.238; O 1.415 0.443 -1.519; H 2.001 3.013 -2.378; H 0.369 2.814 -1.732; H 1.629 3.639 -0.761; H 0.886 1.533 0.488; H 3.275 0.488 0.297; H 3.335 2.274 0.430; H 3.947 1.455 -1.019"}}, "rates": {"method": "Transition-state theory for this one path, with no tunnelling or recrossing. It's capped where the step or its reverse would outrun the collisions of hard spheres 5 Å across. It's the forward rate alone, in the high-pressure limit, so a small molecule at a reactor's pressure can be far slower, and a surface far faster. The rates aren't checked against measurements, and an error of 10 kJ/mol changes one 8-fold at 300 °C. The methods share their entropies, whose error can be tenfold too, and isn't in the spread.", "200 °C": {"log10_of_the_rate_per_s": {"ωB97M-V": -7.7, "PBE0-D3(BJ)": -6.9, "r²SCAN-D4": -5.8, "ωB97M(2)": -8.4, "CCSD(T)": -8.7}, "spread_across_methods_in_powers_of_ten": 3.0, "in_ωB97M-V": {"set_by": "the saddle", "ΔH_kJ_per_mol": 184, "log10_of_the_prefactor_of_exp(−ΔH/RT)_per_s": 12.6}}, "300 °C": {"log10_of_the_rate_per_s": {"ωB97M-V": -4.1, "PBE0-D3(BJ)": -3.4, "r²SCAN-D4": -2.5, "ωB97M(2)": -4.7, "CCSD(T)": -4.9}, "spread_across_methods_in_powers_of_ten": 2.5, "in_ωB97M-V": {"set_by": "the saddle", "ΔH_kJ_per_mol": 184, "log10_of_the_prefactor_of_exp(−ΔH/RT)_per_s": 12.7}}, "400 °C": {"log10_of_the_rate_per_s": {"ωB97M-V": -1.5, "PBE0-D3(BJ)": -0.9, "r²SCAN-D4": -0.1, "ωB97M(2)": -2.0, "CCSD(T)": -2.2}, "spread_across_methods_in_powers_of_ten": 2.1, "in_ωB97M-V": {"set_by": "the saddle", "ΔH_kJ_per_mol": 184, "log10_of_the_prefactor_of_exp(−ΔH/RT)_per_s": 12.8}}}, "species": [{"species": "SnCl3(OiPr)", "name": "trichloro(isopropoxo)tin", "formula": "C3H7Cl3OSn", "spin": "singlet", "starts_relaxed": {"by the learned potential": 24, "by DFT, until clearly higher": 3}, "in_PBE0-D3(BJ)": {"bonds_to_the_centre": [{"ligand": "Cl", "count": 3, "distances_Å": {"Sn–Cl": 2.299}, "bond_order": 0.83, "relaxed_force_constant_N_per_m": 239, "ligand's_intrinsic_charge_e": -0.35}, {"ligand": "OiPr", "count": 1, "distances_Å": {"Sn–O": 1.93}, "bond_order": 0.76, "relaxed_force_constant_N_per_m": 352, "ligand's_intrinsic_charge_e": -0.4}], "angles_degrees": {"Cl–Sn–Cl": [109, 110], "Cl–Sn–O": [107, 110, 112]}, "centre's_charge_e": {"intrinsic": 1.44, "Bader": 2.17}, "dipole_moment_D": 2.24, "highest_filled_level_eV": -8.56, "orbital_gap_eV": 5.91, "zero_point_energy_kJ_per_mol": 266.9, "entropy_at_298_K_J_per_mol_K": 467, "strongest_harmonic_infrared_bands_[cm⁻¹,km/mol]": [[392, 66], [402, 75], [988, 105], [1142, 123], [3111, 31]], "atoms_Å": "Sn 0.000 0.000 0.000; Cl 0.032 2.257 0.437; Cl -0.540 -1.117 1.941; Cl -1.566 -0.410 -1.619; C 3.184 0.052 1.116; C 2.733 -1.067 0.201; C 3.849 -1.572 -0.685; O 1.692 -0.631 -0.681; H 3.521 0.909 0.531; H 2.377 0.382 1.778; H 4.005 -0.282 1.753; H 2.356 -1.898 0.810; H 3.486 -2.360 -1.345; H 4.663 -1.972 -0.078; H 4.239 -0.759 -1.300"}}, {"species": "SnHCl3", "name": "trichlorohydridotin", "formula": "HCl3Sn", "spin": "singlet", "starts_relaxed": {"by the learned potential": 16, "by DFT, until clearly higher": 3}, "in_PBE0-D3(BJ)": {"bonds_to_the_centre": [{"ligand": "H", "count": 1, "distances_Å": {"Sn–H": 1.694}, "bond_order": 0.86, "relaxed_force_constant_N_per_m": 234, "ligand's_intrinsic_charge_e": -0.12}, {"ligand": "Cl", "count": 3, "distances_Å": {"Sn–Cl": 2.302}, "bond_order": 0.85, "relaxed_force_constant_N_per_m": 241, "ligand's_intrinsic_charge_e": -0.35}], "angles_degrees": {"Cl–Sn–Cl": [107], "Cl–Sn–H": [112]}, "centre's_charge_e": {"intrinsic": 1.18, "Bader": 1.91}, "dipole_moment_D": 2.01, "highest_filled_level_eV": -9.43, "orbital_gap_eV": 7.14, "zero_point_energy_kJ_per_mol": 27.5, "entropy_at_298_K_J_per_mol_K": 344, "strongest_harmonic_infrared_bands_[cm⁻¹,km/mol]": [[130, 10], [379, 12], [391, 166], [550, 106], [1995, 54]], "atoms_Å": "Sn 0.000 0.000 0.000; H 0.403 -1.642 0.093; Cl 0.072 0.768 -2.169; Cl 1.448 1.296 1.235; Cl -2.123 0.397 0.797"}}, {"species": "Me2CO", "name": "acetone", "formula": "C3H6O", "smiles": "CC(C)=O", "spin": "singlet"}], "run_times": ["search over shapes, conformers and spins, with the learned potential OrbMol-v2, 3 runs (5 to 15 atoms): 15 to 117 s each on 4 vCPUs (AMD EPYC, Intel Xeon).", "PBE0-D3(BJ) relaxations and vibrations, in the DFT code (15 atoms): 335 s on 8 vCPUs (AMD EPYC).", "single points in four functionals, with PBE0's charges and bond orders, in the DFT code, 2 runs (15 atoms): 94 to 110 s each on 8 vCPUs (AMD EPYC).", "PBE0-D3(BJ) relaxations and vibrations, in the DFT code, 2 runs (5 to 10 atoms): 15 to 169 s each on 4 vCPUs (AMD EPYC).", "single points in four functionals, with PBE0's charges and bond orders, in the DFT code, 2 runs (5 to 10 atoms): 29 to 54 s each on 4 vCPUs (AMD EPYC).", "PBE0 single points without and with spin–orbit coupling, in the DFT code, 2 runs (15 atoms): 16 to 19 s each on 8 vCPUs (AMD EPYC).", "CCSD(T) in a triple-zeta basis, and MP2 in a quadruple-zeta one, in the DFT code, 2 runs (15 atoms): 320 to 356 s each on 16 vCPUs (AMD EPYC).", "PBE0 single points without and with spin–orbit coupling, in the DFT code, 2 runs (5 to 10 atoms): 5 to 8 s each on 4 vCPUs (AMD EPYC).", "CCSD(T) in a triple-zeta basis, and MP2 in a quadruple-zeta one, in the DFT code, 2 runs (5 to 10 atoms): 11 to 21 s each on 8 vCPUs (AMD EPYC).", "search for the saddle point, with the learned potential OrbMol-v2 (15 atoms): 191 s on 4 vCPUs (AMD EPYC).", "PBE0-D3(BJ) saddle search and vibrations, in the DFT code (15 atoms): 151 s on 8 vCPUs (AMD EPYC)."]}